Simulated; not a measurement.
{"formula": "PbMoO4", "space_group": "I4_1/a", "property": "the elastic constants, and the bulk, shear and Young's moduli", "method": {"name": "small strains, starting from the crystal as relaxed in PBE+U (U = 4.38 eV on Mo)", "program": "our DFT code", "run_in": "PBE+U", "as_run": ["Our DFT code strained the relaxed crystal, in PBE+U."], "in_general": "The cell is strained slightly along each independent direction, its atoms are relaxed, and the elastic constants are read from the stresses, in the ground state's own method and magnetic order. The moduli are Hill's means for a dense polycrystal at 0 K. They say how a perfect crystal gives at first, and nothing of when it yields or breaks. Our DFT code, VASP or ABINIT gives the forces and stresses, and our own scripts fit the constants to them. Outside our DFT code they also relax the atoms, and they correct VASP's stress for its cutoff."}, "notes": ["Our DFT code strained the relaxed crystal, in PBE+U."], "values": {"bulk_modulus_in_GPa": 65, "shear_modulus_in_GPa": 23, "Young's_modulus_in_GPa": 61}, "structure": {"origin_choice": 2, "cell": {"a": 5.514, "c": 12.299}, "sites": [["Pb", "4a", 0, 0.25, 0.125], ["Mo", "4b", 0, 0.25, 0.625], ["O", "16f", 0.1357, 0.0159, 0.7051]], "relaxed_in": "PBE+U (U = 4.38 eV on Mo)", "starting_structure": "a measured one from the Crystallography Open Database"}, "notes_on_the_results": {"notes": ["Elastic constants in GPa (atoms relaxed under strains of about 1%, x along a and y in the plane of a and b): C₁₁ = 98.1, C₁₂ = 59.1, C₁₃ = 47.9, C₃₃ = 84.6, C₄₄ = 22.7, C₆₆ = 32.4, C₁₆ = −10.4.", "A polycrystal, by Hill's mean: bulk modulus 65.1 GPa, shear modulus 22.7 GPa, Young's modulus 61.1 GPa, Poisson's ratio 0.34."]}, "run_times": {"this_calculation": ["Our DFT code, PBE+U relaxation in a fixed cell for the elastic constants, 4 runs (12 atoms, 128 k-points): from 16 s to 61 s (both of those: 6 steps) on 16 vCPUs (Intel Xeon), summing to 2.2 min.", "Our DFT code, PBE+U relaxation in a fixed cell for the elastic constants (12 atoms, 128 k-points, 1 step): 16 s on 4 vCPUs (Intel Xeon).", "Together these used 37 vCPU-minutes."]}}